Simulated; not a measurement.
{"material": "amorphous La₀.₇Al₀.₃O₀.₉₁N₀.₃₉ on monolayer MoTe₂", "family": "amorphous insulators on monolayer channels", "design": {"channel": "MoTe2", "host": "La", "guest": "Al", "share": 0.3, "nitrogen": 0.3}, "what": "one periodic stack of amorphous La₀.₇Al₀.₃O₀.₉₁N₀.₃₉ and monolayer MoTe₂, with two interfaces", "formula": "Al18La42Mo12H8N24O58Te24", "method": "A stack is periodic, with one perfect trigonal prismatic sheet of 12 formula units between the two faces of a film of the insulator. The film was melted and quenched alone by the learned potential PET-MAD, with every mass set to 25 u, and four hydrogens on each face, which extra anions balance (two H₂O in an oxide). Restraints kept it within 21 Å, the anions apart, and each hydrogen on an anion near its face. That potential, with D3's dispersion, laid the sheet on the film and set the stack's height. Then r²SCAN+rVV10 relaxed its atoms for up to about eight steps at Γ, and r²SCAN at one other k-point lined up the sheet and the film's middle by the potentials at their atoms. The insulator's edges are medians over 6 cells of the glass alone, which PET-MAD quenched and r²SCAN relaxed. They are from PBE0 with 1/ε∞ of exact exchange, in one snapshot of PET-MAD's zero-point and 300 K vibrations. The sheet is cut from the 2H crystal, as r²SCAN+rVV10 relaxes that. Its edges are the free sheet's in HSE06, each moved as spin–orbit coupling moves r²SCAN's. The code is our DFT code, but for the crystal, the spin–orbit shifts and the glass's ε∞, which are VASP's.", "check_against_measurements": {"summary": "This method failed its check, against 20 barriers for holes by photoemission on MoS₂ and WS₂ of one or more layers. A change of insulator was 1.31 eV off (root mean square), where 0.5 was allowed and predicting no change gives 1.28. The values were 1.0 eV off, and the worst, one each of TiO₂ and ZnO, 2.5 eV. Three changes of channel on silica were 0.95 eV off, against 0.57. Six conduction edges by internal photoemission were from 0.4 eV too low to 1.4 eV too high. These figures are from before hydrogen was tethered to the anions in the melt. The channel's gap, which the barrier for electrons subtracts, is unchecked, as are the density, the permittivity and the bonds.", "properties": {}}, "caveats": ["The barriers rest on the dipoles of the film's faces, which the potential and the assumed amount of hydrogen set, and the standard errors leave that out. The potential feels no long-range field, and nothing keeps a film unpolarised. So a stack's barriers are for the film's middle, between faces whose own can differ by 2 eV. An insulator that is grown on a sheet may meet it quite differently, and its screening of the sheet's gap isn't included.", "A stack has a gap if r²SCAN gives it over 0.3 eV at its one k-point. The others are averaged in, and the mean is unsound if they are the majority.", "By our own rule, a cell is partly crystallised if its cations' strongest Bragg peak is over half a perfect crystal's. Glassy ones have 0.15 to 0.4 of it, and some lie between.", "The hybrid's gaps of these glasses can miss those of real films by about 2 eV either way. Silica's is 9.9 eV against a measured 8.9 (Afanas'ev and Stesmans, 2000).", "The quick quench leaves defects in some films, such as molecules of water, or silicon with under four anions."], "this_stack": {"electron_barrier_ev": null, "hole_barrier_ev": null, "r2scan_gap_at_one_k_point_ev": 0.113}, "mean_of_all_stacks": {"electron_barrier_ev": null, "hole_barrier_ev": null, "percent_with_a_gap": 25.0}, "partly_crystallised": false, "strongest_bragg_peak_of_the_cations": 0.253, "closest_pair_across_without_hydrogen": {"atoms": "Te–O", "angstrom": 3.08}, "hydrogens_on_no_anion": 0, "oxygens_with_two_or_more_hydrogens": 0, "quench_ps": 14.4, "structure_from_learned_potential": {"lattice_angstrom": [[12.271, 0.0, 0.0], [-6.135, 10.627, 0.0], [0.0, 0.0, 26.918]], "sites_fractional": [["Mo", 0.1562, 0.6513, 0.0693], ["Te", 0.8199, 0.3128, 0.0028], ["Te", 0.828, 0.3208, 0.1376], ["Mo", 0.3191, 0.9785, 0.0701], ["Te", 0.9884, 0.6467, 0.0017], ["Te", 0.9902, 0.6496, 0.1368], ["Mo", 0.158, 0.1511, 0.0685], ["Te", 0.8218, 0.8153, 0.0039], ["Te", 0.8237, 0.8115, 0.1367], ["Mo", 0.3248, 0.4838, 0.0696], ["Te", 0.9882, 0.149, 0.0024], ["Te", 0.9962, 0.1561, 0.1353], ["Mo", 0.4841, 0.8118, 0.0724], ["Te", 0.1564, 0.4831, 0.0027], ["Te", 0.1571, 0.4843, 0.1351], ["Mo", 0.4899, 0.3182, 0.0702], ["Te", 0.155, 0.9812, 0.0025], ["Te", 0.1533, 0.9823, 0.136], ["Mo", 0.6539, 0.6505, 0.0705], ["Te", 0.3258, 0.3182, 0.0018], ["Te", 0.3228, 0.3163, 0.136], ["Mo", 0.8287, 0.9829, 0.0719], ["Te", 0.4892, 0.6518, 0.003], ["Te", 0.4879, 0.6478, 0.1382], ["Mo", 0.6594, 0.1521, 0.0731], ["Te", 0.3243, 0.8161, 0.0022], ["Te", 0.3185, 0.8143, 0.138], ["Mo", 0.8247, 0.4823, 0.0699], ["Te", 0.4916, 0.1486, 0.0057], ["Te", 0.4839, 0.1476, 0.1355], ["Mo", 0.9889, 0.8134, 0.0693], ["Te", 0.6579, 0.4858, 0.005], ["Te", 0.6571, 0.4833, 0.1368], ["Mo", 0.9885, 0.3171, 0.069], ["Te", 0.6575, 0.9798, 0.0106], ["Te", 0.6572, 0.9803, 0.139], ["N", 0.0669, 0.2551, 0.3468], ["La", 0.9067, 0.6614, 0.7105], ["O", 0.6803, 0.6358, 0.5016], ["La", 0.0413, 0.958, 0.6292], ["O", 0.3117, 0.2765, 0.3217], ["O", 0.9047, 0.9038, 0.7001], ["O", 0.9684, 0.7676, 0.7814], ["Al", 0.5694, 0.6274, 0.4555], ["La", 0.5069, 0.5588, 0.561], ["N", 0.4382, 0.6235, 0.4863], ["La", 0.054, 0.9919, 0.7622], ["N", 0.8295, 0.9561, 0.594], ["O", 0.8017, 0.8844, 0.3248], ["Al", 0.4319, 0.2859, 0.6174], ["N", 0.0854, 0.6181, 0.715], ["O", 0.6855, 0.6677, 0.6213], ["La", 0.1012, 0.7837, 0.5233], ["Al", 0.4921, 0.8253, 0.6419], ["La", 0.7973, 0.5779, 0.4377], ["O", 0.5441, 0.6792, 0.7761], ["Al", 0.7047, 0.3985, 0.339], ["O", 0.2094, 0.2184, 0.7416], ["O", 0.243, 0.029, 0.804], ["O", 0.808, 0.1439, 0.391], ["N", 0.6222, 0.8301, 0.6803], ["O", 0.1527, 0.7965, 0.3482], ["N", 0.0441, 0.1761, 0.6472], ["La", 0.4451, 0.2674, 0.3999], ["N", 0.4356, 0.8948, 0.8505], ["La", 0.6585, 0.9305, 0.4182], ["La", 0.29, 0.6884, 0.8716], ["La", 0.9156, 0.6036, 0.8468], ["O", 0.4487, 0.5861, 0.3251], ["O", 0.5824, 0.316, 0.7956], ["O", 0.9087, 0.5915, 0.5094], ["La", 0.6667, 0.9509, 0.2768], ["Al", 0.5071, 0.0596, 0.3412], ["O", 0.0857, 0.4791, 0.2747], ["O", 0.7833, 0.4225, 0.2825], ["La", 0.2792, 0.9759, 0.8781], ["O", 0.2346, 0.8936, 0.457], ["N", 0.6934, 0.5654, 0.8415], ["N", 0.4289, 0.1583, 0.4825], ["O", 0.4165, 0.4187, 0.6332], ["O", 0.0553, 0.357, 0.8246], ["La", 0.6966, 0.2599, 0.6399], ["O", 0.7119, 0.0087, 0.7789], ["La", 0.975, 0.6529, 0.3063], ["La", 0.1175, 0.6431, 0.6292], ["La", 0.2872, 0.7738, 0.3914], ["La", 0.8921, 0.1197, 0.8321], ["O", 0.5586, 0.3498, 0.5714], ["O", 0.8319, 0.4502, 0.3821], ["O", 0.388, 0.0258, 0.3872], ["N", 0.8679, 0.454, 0.6192], ["La", 0.938, 0.3752, 0.5467], ["O", 0.1436, 0.507, 0.5754], ["La", 0.5862, 0.0268, 0.9006], ["O", 0.2575, 0.8257, 0.5801], ["La", 0.2376, 0.4638, 0.3322], ["Al", 0.3327, 0.4564, 0.4679], ["O", 0.5428, 0.9359, 0.3534], ["La", 0.3845, 0.2008, 0.7476], ["Al", 0.1524, 0.1721, 0.3436], ["O", 0.9741, 0.1775, 0.7499], ["O", 0.4866, 0.2279, 0.6659], ["O", 0.7557, 0.2009, 0.856], ["La", 0.2026, 0.3614, 0.6001], ["La", 0.2402, 0.1456, 0.5161], ["Al", 0.6237, 0.476, 0.7832], ["O", 0.9808, 0.7347, 0.6151], ["O", 0.7947, 0.4129, 0.89], ["O", 0.9055, 0.7352, 0.3748], ["N", 0.5359, 0.7746, 0.5819], ["O", 0.62, 0.4756, 0.3528], ["N", 0.6047, 0.2316, 0.3533], ["O", 0.1385, 0.557, 0.3737], ["O", 0.7206, 0.9316, 0.8836], ["N", 0.4332, 0.0089, 0.7384], ["O", 0.6367, 0.3807, 0.4609], ["Al", 0.9362, 0.9191, 0.286], ["O", 0.1601, 0.9235, 0.6964], ["La", 0.7389, 0.259, 0.4339], ["La", 0.5402, 0.5949, 0.696], ["N", 0.6605, 0.7093, 0.4022], ["La", 0.8061, 0.0356, 0.6961], ["N", 0.8878, 0.9941, 0.2379], ["Al", 0.1076, 0.2561, 0.7079], ["O", 0.4636, 0.4247, 0.7612], ["O", 0.025, 0.2252, 0.5437], ["N", 0.7722, 0.1553, 0.2638], ["La", 0.3627, 0.7443, 0.5227], ["O", 0.5398, 0.992, 0.6272], ["Al", 0.5697, 0.2803, 0.5143], ["Al", 0.2349, 0.6053, 0.7183], ["N", 0.4949, 0.9346, 0.472], ["O", 0.9262, 0.9588, 0.8278], ["O", 0.0784, 0.0197, 0.3192], ["O", 0.9428, 0.7863, 0.2679], ["N", 0.1513, 0.7602, 0.8575], ["O", 0.288, 0.1492, 0.6012], ["N", 0.318, 0.3666, 0.524], ["Al", 0.6893, 0.8161, 0.6189], ["O", 0.4885, 0.1448, 0.8829], ["O", 0.8208, 0.1845, 0.601], ["N", 0.2887, 0.6472, 0.7848], ["La", 0.9652, 0.4008, 0.7453], ["O", 0.6902, 0.2402, 0.5258], ["La", 0.6215, 0.1489, 0.7784], ["La", 0.6032, 0.3663, 0.8868], ["La", 0.7953, 0.5732, 0.5807], ["Al", 0.8211, 0.8205, 0.3807], ["O", 0.4594, 0.4757, 0.421], ["N", 0.0535, 0.9431, 0.5346], ["La", 0.2986, 0.4522, 0.792], ["O", 0.7828, 0.0366, 0.4878], ["O", 0.182, 0.6436, 0.4674], ["Al", 0.9311, 0.1303, 0.594], ["La", 0.7362, 0.7631, 0.8129], ["O", 0.7006, 0.5842, 0.7337], ["La", 0.9059, 0.2959, 0.3206], ["Al", 0.5511, 0.5702, 0.3633], ["N", 0.9184, 0.9464, 0.4255], ["La", 0.2069, 0.8176, 0.7682], ["La", 0.8522, 0.8875, 0.509], ["Al", 0.1101, 0.4986, 0.4355], ["La", 0.6464, 0.0225, 0.5487], ["O", 0.2027, 0.1565, 0.4064], ["La", 0.492, 0.834, 0.7602], ["O", 0.8629, 0.4947, 0.7744], ["Al", 0.4007, 0.0101, 0.4557], ["La", 0.3557, 0.9849, 0.6543], ["N", 0.1825, 0.4326, 0.7101], ["O", 0.7679, 0.2276, 0.7131], ["La", 0.1076, 0.9314, 0.3958], ["O", 0.3185, 0.4973, 0.8782], ["O", 0.9607, 0.3734, 0.4556], ["N", 0.3427, 0.7397, 0.6768], ["O", 0.1973, 0.4175, 0.4337], ["La", 0.9968, 0.1805, 0.4328], ["La", 0.64, 0.2254, 0.2452], ["O", 0.5005, 0.0398, 0.276], ["H", 0.3352, 0.2763, 0.2879], ["H", 0.0898, 0.4695, 0.2393], ["H", 0.9208, 0.0878, 0.2418], ["H", 0.9077, 0.9823, 0.2027], ["H", 0.7615, 0.919, 0.9118], ["H", 0.0682, 0.3987, 0.8561], ["H", 0.3239, 0.4622, 0.9095], ["H", 0.7812, 0.2881, 0.8705]]}, "structure_after_r2scan": {"lattice_angstrom": [[12.271, 0.0, 0.0], [-6.135, 10.627, 0.0], [0.0, 0.0, 26.918]], "sites_fractional": [["Mo", 0.1469, 0.7028, 0.0703], ["Te", 0.8121, 0.3609, 0.0052], ["Te", 0.8206, 0.3697, 0.1407], ["Mo", 0.3179, 0.0287, 0.0723], ["Te", 0.9793, 0.6956, 0.0024], ["Te", 0.9823, 0.6979, 0.1393], ["Mo", 0.147, 0.2014, 0.0718], ["Te", 0.8144, 0.8646, 0.0052], ["Te", 0.8127, 0.8589, 0.1385], ["Mo", 0.3194, 0.5322, 0.0715], ["Te", 0.9808, 0.1968, 0.0042], ["Te", 0.9833, 0.2015, 0.1404], ["Mo", 0.4756, 0.8578, 0.0729], ["Te", 0.1468, 0.5298, 0.0058], ["Te", 0.1482, 0.5332, 0.1355], ["Mo", 0.4797, 0.3647, 0.0741], ["Te", 0.1491, 0.0305, 0.0065], ["Te", 0.1468, 0.029, 0.1364], ["Mo", 0.6445, 0.6993, 0.0714], ["Te", 0.317, 0.3641, 0.0054], ["Te", 0.3126, 0.3652, 0.1399], ["Mo", 0.822, 0.0328, 0.0738], ["Te", 0.4797, 0.698, 0.0035], ["Te", 0.4804, 0.6959, 0.1401], ["Mo", 0.6505, 0.2026, 0.0761], ["Te", 0.3167, 0.8655, 0.0036], ["Te", 0.312, 0.8619, 0.1399], ["Mo", 0.8193, 0.5315, 0.0717], ["Te", 0.4858, 0.2012, 0.0088], ["Te", 0.4766, 0.1966, 0.1404], ["Mo", 0.9777, 0.8578, 0.0711], ["Te", 0.6478, 0.5305, 0.0068], ["Te", 0.6511, 0.5337, 0.1383], ["Mo", 0.9764, 0.3586, 0.0718], ["Te", 0.6506, 0.0337, 0.0118], ["Te", 0.6482, 0.0267, 0.1399], ["N", 0.0835, 0.246, 0.3379], ["La", 0.8838, 0.6604, 0.7044], ["O", 0.6953, 0.6242, 0.5007], ["La", 0.0589, 0.9617, 0.6289], ["O", 0.3358, 0.2753, 0.3208], ["O", 0.9117, 0.8676, 0.6945], ["O", 0.9743, 0.7541, 0.7765], ["Al", 0.5905, 0.6167, 0.4534], ["La", 0.519, 0.5497, 0.5599], ["N", 0.4661, 0.6412, 0.4762], ["La", 0.0338, 0.9747, 0.7622], ["N", 0.8257, 0.9434, 0.5927], ["O", 0.8351, 0.8733, 0.3208], ["Al", 0.4364, 0.2773, 0.6161], ["N", 0.0778, 0.6114, 0.7127], ["O", 0.6961, 0.6516, 0.625], ["La", 0.1157, 0.7895, 0.5252], ["Al", 0.4997, 0.8095, 0.6451], ["La", 0.8103, 0.5615, 0.4338], ["O", 0.5108, 0.6535, 0.7801], ["Al", 0.7147, 0.3813, 0.3393], ["O", 0.191, 0.2074, 0.7491], ["O", 0.2215, 0.0095, 0.8062], ["O", 0.8059, 0.1139, 0.3737], ["N", 0.6302, 0.8158, 0.6835], ["O", 0.1735, 0.7883, 0.3457], ["N", 0.0393, 0.1606, 0.6503], ["La", 0.4566, 0.2548, 0.4004], ["N", 0.3928, 0.8693, 0.853], ["La", 0.6286, 0.8816, 0.4256], ["La", 0.2549, 0.6584, 0.8719], ["La", 0.8914, 0.5824, 0.8438], ["O", 0.4628, 0.5693, 0.3245], ["O", 0.5524, 0.2944, 0.8015], ["O", 0.9288, 0.606, 0.5043], ["La", 0.7257, 0.9864, 0.2949], ["Al", 0.5109, 0.0416, 0.3429], ["O", 0.1055, 0.495, 0.272], ["O", 0.7977, 0.4164, 0.2833], ["La", 0.2509, 0.9525, 0.8808], ["O", 0.2383, 0.871, 0.4547], ["N", 0.667, 0.5423, 0.8453], ["N", 0.4227, 0.1433, 0.4841], ["O", 0.4275, 0.4133, 0.6328], ["O", 0.0362, 0.3361, 0.8234], ["La", 0.6988, 0.2532, 0.6277], ["O", 0.6902, 0.0063, 0.7792], ["La", 0.9974, 0.6471, 0.3024], ["La", 0.1076, 0.6231, 0.6278], ["La", 0.2944, 0.7549, 0.3938], ["La", 0.8687, 0.1039, 0.8297], ["O", 0.5633, 0.3359, 0.57], ["O", 0.8398, 0.4222, 0.3823], ["O", 0.3957, 0.0182, 0.3895], ["N", 0.878, 0.444, 0.6077], ["La", 0.9547, 0.3588, 0.5423], ["O", 0.1527, 0.4945, 0.5751], ["La", 0.5596, 0.0039, 0.8937], ["O", 0.2653, 0.8127, 0.5833], ["La", 0.2541, 0.4568, 0.3307], ["Al", 0.3524, 0.4667, 0.4634], ["O", 0.5325, 0.9116, 0.3609], ["La", 0.3595, 0.1734, 0.7461], ["Al", 0.1761, 0.1681, 0.3392], ["O", 0.9545, 0.1614, 0.7488], ["O", 0.4843, 0.209, 0.6629], ["O", 0.7321, 0.1882, 0.8549], ["La", 0.2108, 0.3488, 0.6048], ["La", 0.2372, 0.1565, 0.512], ["Al", 0.6001, 0.4552, 0.7858], ["O", 0.9879, 0.7283, 0.6131], ["O", 0.7794, 0.4008, 0.8944], ["O", 0.9239, 0.723, 0.3722], ["N", 0.5355, 0.7496, 0.5864], ["O", 0.6335, 0.4594, 0.3541], ["N", 0.6114, 0.2143, 0.352], ["O", 0.1322, 0.537, 0.3706], ["O", 0.6823, 0.8921, 0.884], ["N", 0.4402, 0.0046, 0.741], ["O", 0.6507, 0.357, 0.4605], ["Al", 0.9703, 0.9156, 0.2825], ["O", 0.1902, 0.9628, 0.6973], ["La", 0.741, 0.2238, 0.4316], ["La", 0.5282, 0.5809, 0.6972], ["N", 0.6806, 0.6958, 0.3994], ["La", 0.7904, 0.0332, 0.6915], ["N", 0.9397, 0.0178, 0.2407], ["Al", 0.0953, 0.243, 0.7107], ["O", 0.4475, 0.4052, 0.7585], ["O", 0.0399, 0.2067, 0.5455], ["N", 0.8073, 0.1778, 0.2597], ["La", 0.3549, 0.7123, 0.5273], ["O", 0.5579, 0.9791, 0.6313], ["Al", 0.5714, 0.26, 0.5132], ["Al", 0.2273, 0.5951, 0.7186], ["N", 0.4884, 0.914, 0.4769], ["O", 0.8912, 0.9332, 0.8243], ["O", 0.1098, 0.0142, 0.317], ["O", 0.9755, 0.7852, 0.2603], ["N", 0.1173, 0.7319, 0.8643], ["O", 0.2825, 0.165, 0.5973], ["N", 0.3314, 0.3845, 0.5227], ["Al", 0.6978, 0.7988, 0.6223], ["O", 0.4575, 0.1165, 0.8981], ["O", 0.8298, 0.1745, 0.597], ["N", 0.2608, 0.629, 0.7868], ["La", 0.9579, 0.3938, 0.7427], ["O", 0.6827, 0.2107, 0.5278], ["La", 0.6329, 0.1689, 0.7696], ["La", 0.5834, 0.3438, 0.8899], ["La", 0.806, 0.5689, 0.5746], ["Al", 0.8396, 0.8085, 0.3782], ["O", 0.4781, 0.4668, 0.4217], ["N", 0.0646, 0.9465, 0.5337], ["La", 0.2878, 0.4371, 0.7924], ["O", 0.7823, 0.033, 0.4792], ["O", 0.1857, 0.6147, 0.4677], ["Al", 0.9368, 0.1166, 0.5944], ["La", 0.6971, 0.7386, 0.8202], ["O", 0.6862, 0.573, 0.74], ["La", 0.933, 0.3198, 0.3197], ["Al", 0.5673, 0.5562, 0.3622], ["N", 0.935, 0.9332, 0.4237], ["La", 0.1873, 0.7994, 0.7699], ["La", 0.8664, 0.8828, 0.5071], ["Al", 0.1147, 0.477, 0.4316], ["La", 0.6521, 0.001, 0.5493], ["O", 0.2144, 0.1509, 0.4035], ["La", 0.4771, 0.8261, 0.7634], ["O", 0.8318, 0.4566, 0.775], ["Al", 0.401, 0.9952, 0.4584], ["La", 0.3664, 0.967, 0.6575], ["N", 0.1765, 0.4218, 0.7088], ["O", 0.7705, 0.2234, 0.7029], ["La", 0.1273, 0.9236, 0.3935], ["O", 0.288, 0.4687, 0.8802], ["O", 0.9671, 0.3444, 0.4498], ["N", 0.3504, 0.7315, 0.6816], ["O", 0.2202, 0.4172, 0.4256], ["La", 0.9915, 0.1512, 0.4197], ["La", 0.6542, 0.2159, 0.2458], ["O", 0.5333, 0.0268, 0.2787], ["H", 0.3692, 0.2882, 0.2877], ["H", 0.1034, 0.4777, 0.2369], ["H", 0.9843, 0.1112, 0.2489], ["H", 0.961, 0.0168, 0.2046], ["H", 0.729, 0.8858, 0.9117], ["H", 0.051, 0.3763, 0.8555], ["H", 0.3136, 0.4515, 0.9115], ["H", 0.7619, 0.2737, 0.871]]}, "definitions": "The barrier for holes is the channel's valence edge less the insulator's, and that for electrons is the insulator's conduction edge less the channel's. By our own rule, the glass's valence edge passes over one filled level for every 20 anions, which in oxides usually puts it 0.2 to 0.7 eV under the highest, and with nitrogen can put it further. Its conduction edge passes over up to as many empty levels that are spread over fewer than ten atoms.", "notes_on_the_results": {"why_null": "Most of this design's stacks have no gap, so charge can cross their interfaces and pin the line-up. The mean barriers are left null, as are those of each stack with no gap."}, "run_times": ["r²SCAN and HSE06 on the channel in our DFT code, 2 runs (3 to 12 atoms): 17 to 235 s each on 16 vCPUs (AMD EPYC, Intel Xeon).", "melt, quench and vibrations of the glass with PET-MAD, 6 runs (99 atoms): 1,739 to 2,345 s each on 4 vCPUs (AMD EPYC).", "r²SCAN relaxation of the glass in our DFT code, 6 runs (99 atoms): 188 to 431 s each on 16 vCPUs (AMD EPYC).", "levels of the glass in our DFT code, once with HSE06 and twice with dielectric-dependent PBE0, 6 runs (99 atoms): 230 to 363 s each on 16 vCPUs (AMD EPYC).", "melt and quench of the film with PET-MAD, 16 runs (150 atoms): 1,892 to 2,724 s each on 4 vCPUs (AMD EPYC).", "relaxation of the sheet on the film with PET-MAD and D3, 16 runs (186 atoms): 389 to 907 s each on 4 vCPUs (AMD EPYC).", "r²SCAN+rVV10 relaxation of the stack in our DFT code, 16 runs (186 atoms): 154 to 288 s each on 16 vCPUs (AMD EPYC, Intel Xeon)."]}